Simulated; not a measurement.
{"formula": "BaBeBr4", "space_group": "Pnna", "property": "spin–orbit splittings at the band edges", "method": {"name": "r²SCAN with spin–orbit coupling", "program": "dft", "known_error": "In our tests on 11 semiconductors with no atom heavier than tellurium, r²SCAN's split-off energies were typically 5% under the measured ones (in Carrier and Wei, arXiv:cond-mat/0403409), while its gaps are usually too narrow, and its spin splittings have had only one test against measurement (Sakano et al., arXiv:1205.3005)."}, "notes": ["The bands, and so the gap, were made self-consistent with spin–orbit coupling, with no atom moved.", "The crystal has an inversion, which with time reversal keeps every level twofold, so no band's spins are split.", "The remaining notes are on the crystal's structure and ground state.", "The gap of a halide in r²SCAN+rVV10 is typically 25 to 35% too narrow, by our tests."], "values": {"r²SCAN_gap_without_the_coupling_eV": 5.08, "r²SCAN_gap_with_the_coupling_eV": 5.03, "valence_top_at": "Γ", "conduction_bottom_at": "Γ", "valence_spin_splitting_meV": 0, "valence_spin_splitting_coefficient_α_eV_Å": 0, "conduction_spin_splitting_meV": 0, "conduction_spin_splitting_coefficient_α_eV_Å": 0}, "structure": {"cell": {"a": 7.345, "b": 10.034, "c": 9.858}, "sites": [["Ba", "4d", 0.1753, 0.25, 0.25], ["Be", "4c", 0.25, 0, 0.6786], ["Br", "8e", 0.0144, 0.0414, 0.8121], ["Br", "8e", 0.1757, 0.6729, 0.943]], "relaxed_in": "r²SCAN+rVV10", "starting_structure": "a guess, made by putting other elements into another crystal's structure, and relaxing or resizing it with learned potentials"}, "ground_state": {"method": "r²SCAN+rVV10", "program": "dft", "energy_above_hull_meV_per_atom": 0, "magnetic_order": "none"}, "notes_on_the_results": {"notes": ["Without the coupling, neither edge is a threefold level that lies clear of the other bands, so no split-off energy is given."]}, "run_times": {"this_property": ["r²SCAN single point (24 atoms, 3×3×3 k-mesh): 16 s on 4 vCPUs (Intel Xeon).", "r²SCAN single point (24 atoms, 54 k-points): 15 s on 16 vCPUs (Intel Xeon).", "r²SCAN single point with band energies (24 atoms, 3×3×3 k-mesh, bands at 47 k-points): 15 s on 16 vCPUs (Intel Xeon).", "r²SCAN single point with band energies (24 atoms, 3×3×3 k-mesh, bands at 4 k-points): 16 s on 4 vCPUs (Intel Xeon).", "r²SCAN+SOC single point with band energies (24 atoms, 3×3×3 k-mesh, with a search for the band edges over many further k-points): 34 s on 16 vCPUs (Intel Xeon).", "Together these used 19 vCPU-minutes."]}}